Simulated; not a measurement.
{"material": "PdSi on AlAs(001)", "family": "semiconductors under one contact", "design": {"semiconductor": "AlAs", "face": "(001)", "contact": "PdSi"}, "name": "PdSi on AlAs(001)", "semiconductor": "AlAs", "semiconductor_face": "(001)", "contact": "PdSi", "contact_structure": "MnP type", "contact_space_group": "Pnma", "spin": "none, so any magnetic order is left out", "terminating_element": null, "segregated_element": null, "method": "Periodic cells of alternating semiconductor and contact, each with two interfaces and its own orientation of the contact, which takes the strain. The learned potential PET-MAD chose each cell's endings and arrangement. Our DFT code then relaxed all but the semiconductor's middle in r²SCAN (PAW, 480 eV). A barrier joins r²SCAN's Fermi level to the bulk's HSE06 band edges through the electrostatic potential in that middle, with spin–orbit coupling in the valence edge. It and the interface energy are means of the cell's two interfaces. The interface energy is against the bulk semiconductor and the strained contact, whose strain energy is the learned potential's, at the chemical potentials given, which are in the middle of any range that is left free, and against the pure element for any added atoms. That with no reservoir has each cell at the potentials that favour it least, of those that the two crystals allow. A relaxation has settled once its forces are under 0.12 eV/Å and the next step promises under 0.03 eV, or once they are under 0.35 eV/Å and two steps have gained under 0.03 eV.", "check_against_measurements": {"summary": "The calculated electron barriers were compared with 84 published values, for cleanly laid metals and a few silicides on 16 semiconductors, and their difference between two semiconductors under one contact was 0.42 eV off (root mean square), or 0.38 eV without two partly finished cases. Diamond, SiC, GaN and ZnO were then set aside, as their barriers had been 0.6 to 1.2 eV off in separate checks of changing the contact, and on the other eleven it was 0.30 eV off, against 0.58 eV for predicting none, with barriers that were 0.16 eV too low on average, and nearly 0.4 eV on ZnS, ZnTe and CdTe. The difference between two contacts on one III–V crystal was worse than predicting none, and so was that between two nitrides or other such compounds on Si or Ge. On Ge, counting a later comparison, six of the seven contacts that were calculated under 0.35 eV measure 0.49 to 0.60. The ordered alloys, InAs, GaSb, AlSb, AlP, BP, BAs, BeTe, CdSe, the polar faces of CdS, compound contacts on any of these but Si and Ge, hole barriers, interface energies and the effect of changing the face are unchecked.", "properties": {"electron barrier": {"bar": "missed, with an error in a change of 0.42 eV, against a bar of 0.40 and 1.50 for predicting no change, once two partly finished cases are counted", "least_change_taken_as_resolved": "0.45 eV"}}, "failed": {"a barrier's change between two contacts on one III–V crystal": "an error in a change of 0.22 eV, against a bar of 0.40 and 0.17 for predicting no change", "a barrier's change between two nitrides or other such compounds on Si or Ge": "an error in a change of 0.36 eV, against a bar of 0.40 and 0.26 for predicting no change"}}, "notes": ["arsenic's chemical potential is against its layers as r²SCAN relaxed them, which lie much further apart than in grey arsenic", "every interface is clean and at 0 K; the search lets the outer 3 to 4 Å of each crystal mix, which for a reactive metal can take up most or all of the contact, as that may be only 11 Å thick", "the search is short and can miss the lowest arrangement, and the barriers have no image lowering or band bending", "the k-mesh is shifted to leave out the zone's centre, so states at a band's very edge aren't sampled; a negative barrier means that the Fermi level lies in the band, and its size is rough", "VASP supplied the band edges' small steps from the k-mesh to the true extrema, and the spin–orbit shift"], "electron_barrier_eV": 0.96, "hole_barrier_eV": 1.03, "hse06_band_gap_eV": 1.99, "interface_energy_J_per_m2": 0.82, "interface_energy_with_no_reservoir_J_per_m2": 1.63, "values_are": "means over the cells", "cells_without_a_result": 0, "barrier_standard_error_eV": 0.07, "barrier_standard_error_is": "from the 0.14 eV by which such a contact's cells usually scatter", "chemical_potentials_against_the_elements_eV": {"Al": -0.63, "As": -0.63, "Pd": -0.51, "Si": -0.51}, "cells": [{"contact_face": "(001)", "contact_strains_percent": [1.7, -1.3], "area_angstrom2": 96.7, "formula": "Al48As42Pd53Si40", "electron_barrier_eV": 0.88, "hole_barrier_eV": 1.11, "interface_energy_J_per_m2": 0.88, "rough_electron_barriers_at_the_semiconductors_upper_and_lower_faces_from_the_field_in_its_middle_eV": [0.94, 0.83], "depth_of_the_deepest_atom_whose_bonding_differs_from_the_bulks_angstrom": 4.2, "k_mesh": [6, 2, 1], "largest_force_eV_per_angstrom": 0.066, "relaxation_settled": true, "thickest_mixed_layer_angstrom": 0.9, "contact_atoms": 93, "contact_atoms_over_3.6_angstrom_from_the_semiconductors": 58, "structure_from_the_learned_potential": {"lattice_angstrom": [[4.014, 4.014, 0.0], [-12.041, 12.041, 0.0], [-0.599, 0.581, 35.383]], "species": ["Pd", "Pd", "Pd", "Pd", "Pd", "Si", "Si", "Si", "Si", "Si", "Si", "Si", "Si", "Si", "Si", "Pd", "Pd", "Pd", "Pd", "Pd", "Pd", "Pd", "Pd", "Pd", "Pd", "Al", "Al", "Al", "Al", "Al", "Pd", "Pd", "Al", "As", "As", "As", "As", "As", "As", "Al", "Al", "Al", "Al", "Al", "Al", "As", "As", "As", "As", "As", "As", "Al", "Al", "Al", "Al", "Al", "Al", "As", "As", "As", "As", "As", "As", "Al", "Al", "Al", "Al", "Al", "Al", "As", "As", "As", "As", "As", "As", "Al", "Al", "Al", "Al", "Al", "Al", "As", "As", "As", "As", "As", "As", "Al", "Al", "Al", "Al", "Al", "Al", "As", "As", "As", "As", "As", "As", "Al", "Al", "Al", "Al", "Al", "Al", "As", "As", "As", "As", "As", "As", "Al", "Al", "Pd", "Al", "Al", "Al", "Al", "Pd", "Pd", "Pd", "Pd", "Pd", "Pd", "Pd", "Pd", "Pd", "Pd", "Si", "Si", "Si", "Si", "Si", "Si", "Si", "Si", "Si", "Si", "Pd", "Pd", "Pd", "Pd", "Pd", "Pd", "Pd", "Pd", "Pd", "Pd", "Si", "Si", "Si", "Si", "Si", "Si", "Si", "Si", "Si", "Si", "Pd", "Pd", "Pd", "Pd", "Pd", "Pd", "Pd", "Pd", "Pd", "Pd", "Si", "Si", "Si", "Si", "Si", "Si", "Si", "Si", "Si", "Si", "Pd", "Pd", "Pd", "Pd", "Pd"], "cartesian_positions_angstrom": [[0.611, 5.62, -14.39], [-4.274, 10.478, -14.266], [-6.746, 12.91, -14.376], [2.938, 3.245, -14.418], [-1.852, 8.067, -14.147], [0.498, 3.219, -13.619], [-9.177, 12.826, -13.61], [-6.769, 10.433, -13.519], [-4.366, 7.988, -13.452], [-1.886, 5.522, -13.402], [-9.488, 10.171, -12.77], [-2.069, 2.905, -12.738], [-7.069, 7.828, -12.564], [0.164, 0.521, -12.741], [-4.656, 5.098, -12.296], [-5.527, 11.805, -12.01], [1.87, 4.499, -12.048], [-7.914, 14.164, -12.024], [-0.337, 6.631, -11.931], [-3.234, 9.456, -11.828], [-9.968, 12.127, -11.452], [-0.101, 2.502, -11.415], [-7.603, 9.813, -11.325], [-5.012, 7.25, -11.224], [-2.547, 4.748, -11.2], [-2.419, 7.206, -10.67], [2.286, 2.212, -10.133], [-5.955, 13.874, -10.08], [-5.242, 9.945, -10.208], [1.69, 5.976, -9.963], [-7.831, 12.25, -9.805], [3.809, 4.269, -9.862], [-2.4, 9.941, -9.556], [-2.152, 4.072, -8.701], [-5.903, 8.098, -8.577], [-10.052, 11.893, -8.572], [1.782, 3.931, -8.418], [-2.013, 7.917, -8.353], [-5.722, 11.843, -8.566], [3.905, 4.042, -7.13], [-7.896, 12.059, -7.198], [-3.971, 3.986, -7.094], [-0.275, 4.02, -7.112], [-4.006, 7.992, -7.009], [-7.872, 8.094, -7.046], [-8.014, 10.102, -5.697], [-8.011, 14.046, -5.74], [-4.022, 5.978, -5.649], [-4.0, 10.06, -5.679], [-0.021, 2.012, -5.704], [-0.011, 5.999, -5.678], [-6.021, 6.021, -4.257], [-6.021, 10.034, -4.257], [-2.007, 2.007, -4.257], [-2.007, 6.021, -4.257], [-10.034, 10.034, -4.257], [2.007, 2.007, -4.257], [-6.021, 8.028, -2.838], [-6.021, 12.041, -2.838], [-2.007, 4.014, -2.838], [-2.007, 8.028, -2.838], [-10.034, 12.041, -2.838], [2.007, 4.014, -2.838], [-4.014, 4.014, -1.419], [-4.014, 8.028, -1.419], [0.0, 0.0, -1.419], [0.0, 4.014, -1.419], [-8.028, 8.028, -1.419], [-8.028, 12.041, -1.419], [-4.014, 6.021, 0.0], [-4.014, 10.034, 0.0], [0.0, 2.007, 0.0], [0.0, 6.021, 0.0], [-8.028, 10.034, 0.0], [-8.028, 14.048, 0.0], [-2.007, 2.007, 1.419], [-2.007, 6.021, 1.419], [-10.034, 10.034, 1.419], [2.007, 2.007, 1.419], [-6.021, 6.021, 1.419], [-6.021, 10.034, 1.419], [-2.007, 4.014, 2.838], [-2.007, 8.028, 2.838], [-10.034, 12.041, 2.838], [2.007, 4.014, 2.838], [-6.021, 8.028, 2.838], [-6.021, 12.041, 2.838], [0.0, 0.0, 4.257], [0.0, 4.014, 4.257], [-8.028, 8.028, 4.257], [-8.028, 12.041, 4.257], [-4.014, 4.014, 4.257], [-4.014, 8.028, 4.257], [0.044, 2.006, 5.698], [-0.032, 6.009, 5.641], [-8.002, 10.051, 5.738], [-8.029, 14.059, 5.683], [-4.046, 6.02, 5.67], [-4.038, 10.024, 5.706], [1.983, 6.001, 7.008], [-10.057, 10.169, 7.09], [-2.032, 6.09, 7.062], [-2.03, 9.829, 7.095], [2.052, 2.036, 7.15], [-5.994, 10.037, 7.194], [-2.108, 4.025, 8.294], [-5.952, 7.835, 8.467], [-5.954, 12.218, 8.58], [-10.123, 12.116, 8.626], [2.1, 4.097, 8.6], [-1.901, 7.932, 8.651], [-0.106, 3.537, 9.499], [-8.122, 11.724, 9.954], [-6.009, 9.932, 9.874], [-3.96, 7.595, 9.982], [-0.064, 0.892, 10.134], [-7.815, 8.233, 10.117], [-2.914, 3.678, 10.571], [-1.353, 7.55, 11.161], [1.127, 5.077, 11.159], [-6.052, 12.36, 11.281], [-3.582, 9.928, 11.292], [-8.43, 14.621, 11.285], [-0.714, 2.887, 11.822], [-3.473, 5.73, 11.885], [-7.956, 10.22, 11.962], [-5.61, 7.951, 11.978], [-10.374, 12.64, 11.978], [-0.987, 5.443, 12.272], [-5.568, 10.336, 12.585], [1.66, 3.066, 12.533], [-7.993, 12.697, 12.641], [-3.198, 8.018, 12.706], [-0.593, 8.217, 13.37], [1.842, 5.743, 13.397], [-7.715, 15.388, 13.451], [-5.325, 12.97, 13.496], [-2.891, 10.611, 13.505], [-2.084, 4.257, 14.114], [-9.225, 11.387, 14.275], [-6.847, 9.046, 14.325], [0.327, 1.833, 14.226], [-4.506, 6.7, 14.329], [-7.271, 13.452, 14.942], [2.358, 3.812, 14.868], [-0.098, 6.279, 14.823], [-2.46, 8.665, 14.991], [-4.833, 11.036, 14.965], [-7.339, 10.949, 15.746], [-9.79, 13.356, 15.644], [-0.181, 3.783, 15.591], [-2.544, 6.136, 15.677], [-4.956, 8.572, 15.798], [-9.968, 10.731, 16.562], [-0.37, 1.128, 16.497], [-2.81, 3.558, 16.46], [-5.167, 5.96, 16.602], [-7.547, 8.318, 16.615], [-6.038, 12.254, 17.316], [-8.485, 14.681, 17.238], [1.138, 5.067, 17.198], [-1.261, 7.469, 17.305], [-3.625, 9.847, 17.388], [-8.054, 10.245, 18.052], [-10.484, 12.675, 17.97], [-0.879, 3.078, 17.932], [-3.256, 5.45, 18.027], [-5.64, 7.84, 18.124], [-7.993, 12.766, 18.718], [1.622, 3.142, 18.668], [-0.748, 5.55, 18.724], [-3.146, 7.919, 18.881], [-5.564, 10.346, 18.831], [-5.364, 12.951, 19.645], [-7.785, 15.39, 19.541], [1.868, 5.754, 19.517], [-0.572, 8.176, 19.664], [-2.917, 10.543, 19.744], [-9.296, 11.45, 20.338], [0.316, 1.842, 20.302], [-2.067, 4.254, 20.335], [-4.424, 6.607, 20.519], [-6.892, 9.053, 20.445]]}, "structure_relaxed_in_r2scan": {"lattice_angstrom": [[4.014, 4.014, 0.0], [-12.041, 12.041, 0.0], [-0.563, 0.571, 35.288]], "species": ["Pd", "Pd", "Pd", "Pd", "Pd", "Si", "Si", "Si", "Si", "Si", "Si", "Si", "Si", "Si", "Si", "Pd", "Pd", "Pd", "Pd", "Pd", "Pd", "Pd", "Pd", "Pd", "Pd", "Al", "Al", "Al", "Al", "Al", "Pd", "Pd", "Al", "As", "As", "As", "As", "As", "As", "Al", "Al", "Al", "Al", "Al", "Al", "As", "As", "As", "As", "As", "As", "Al", "Al", "Al", "Al", "Al", "Al", "As", "As", "As", "As", "As", "As", "Al", "Al", "Al", "Al", "Al", "Al", "As", "As", "As", "As", "As", "As", "Al", "Al", "Al", "Al", "Al", "Al", "As", "As", "As", "As", "As", "As", "Al", "Al", "Al", "Al", "Al", "Al", "As", "As", "As", "As", "As", "As", "Al", "Al", "Al", "Al", "Al", "Al", "As", "As", "As", "As", "As", "As", "Al", "Al", "Pd", "Al", "Al", "Al", "Al", "Pd", "Pd", "Pd", "Pd", "Pd", "Pd", "Pd", "Pd", "Pd", "Pd", "Si", "Si", "Si", "Si", "Si", "Si", "Si", "Si", "Si", "Si", "Pd", "Pd", "Pd", "Pd", "Pd", "Pd", "Pd", "Pd", "Pd", "Pd", "Si", "Si", "Si", "Si", "Si", "Si", "Si", "Si", "Si", "Si", "Pd", "Pd", "Pd", "Pd", "Pd", "Pd", "Pd", "Pd", "Pd", "Pd", "Si", "Si", "Si", "Si", "Si", "Si", "Si", "Si", "Si", "Si", "Pd", "Pd", "Pd", "Pd", "Pd"], "cartesian_positions_angstrom": [[0.568, 5.632, -14.352], [-4.32, 10.483, -14.226], [-6.787, 12.906, -14.366], [2.875, 3.254, -14.385], [-1.844, 8.071, -14.089], [0.458, 3.232, -13.636], [-9.192, 12.838, -13.606], [-6.82, 10.422, -13.525], [-4.36, 8.013, -13.438], [-1.875, 5.557, -13.379], [-9.525, 10.148, -12.749], [-2.078, 2.94, -12.731], [-7.096, 7.815, -12.549], [0.112, 0.485, -12.725], [-4.627, 5.121, -12.266], [-5.594, 11.804, -12.029], [1.811, 4.544, -12.022], [-7.954, 14.146, -11.998], [-0.321, 6.618, -11.86], [-3.219, 9.448, -11.79], [-10.007, 12.139, -11.454], [-0.094, 2.472, -11.436], [-7.643, 9.786, -11.293], [-5.01, 7.286, -11.204], [-2.529, 4.735, -11.17], [-2.429, 7.202, -10.651], [2.221, 2.107, -9.975], [-5.988, 13.913, -10.081], [-5.279, 9.956, -10.267], [1.574, 6.031, -9.963], [-7.844, 12.305, -9.791], [3.774, 4.194, -9.913], [-2.351, 9.968, -9.541], [-2.118, 4.07, -8.66], [-5.903, 8.144, -8.556], [-10.051, 11.872, -8.492], [1.777, 3.979, -8.424], [-2.006, 7.941, -8.346], [-5.695, 11.876, -8.605], [3.886, 4.034, -7.12], [-7.86, 12.045, -7.208], [-3.962, 3.985, -7.096], [-0.257, 4.008, -7.094], [-4.007, 8.001, -7.016], [-7.876, 8.092, -7.05], [-8.006, 10.096, -5.688], [-8.014, 14.032, -5.735], [-4.018, 5.981, -5.646], [-4.002, 10.063, -5.668], [-0.016, 2.007, -5.69], [-0.007, 5.999, -5.667], [-6.021, 6.021, -4.257], [-6.021, 10.034, -4.257], [-2.007, 2.007, -4.257], [-2.007, 6.021, -4.257], [-10.034, 10.034, -4.257], [2.007, 2.007, -4.257], [-6.021, 8.028, -2.838], [-6.021, 12.041, -2.838], [-2.007, 4.014, -2.838], [-2.007, 8.028, -2.838], [-10.034, 12.041, -2.838], [2.007, 4.014, -2.838], [-4.014, 4.014, -1.419], [-4.014, 8.028, -1.419], [0.0, 0.0, -1.419], [0.0, 4.014, -1.419], [-8.028, 8.028, -1.419], [-8.028, 12.041, -1.419], [-4.014, 6.021, 0.0], [-4.014, 10.034, 0.0], [0.0, 2.007, 0.0], [0.0, 6.021, 0.0], [-8.028, 10.034, 0.0], [-8.028, 14.048, 0.0], [-2.007, 2.007, 1.419], [-2.007, 6.021, 1.419], [-10.034, 10.034, 1.419], [2.007, 2.007, 1.419], [-6.021, 6.021, 1.419], [-6.021, 10.034, 1.419], [-2.007, 4.014, 2.838], [-2.007, 8.028, 2.838], [-10.034, 12.041, 2.838], [2.007, 4.014, 2.838], [-6.021, 8.028, 2.838], [-6.021, 12.041, 2.838], [0.0, 0.0, 4.257], [0.0, 4.014, 4.257], [-8.028, 8.028, 4.257], [-8.028, 12.041, 4.257], [-4.014, 4.014, 4.257], [-4.014, 8.028, 4.257], [0.036, 2.007, 5.687], [-0.03, 6.012, 5.641], [-8.015, 10.048, 5.734], [-8.045, 14.06, 5.674], [-4.045, 6.023, 5.665], [-4.038, 10.031, 5.692], [1.985, 6.006, 7.028], [-10.074, 10.155, 7.095], [-2.031, 6.093, 7.078], [-2.037, 9.853, 7.093], [2.039, 2.045, 7.164], [-5.996, 10.027, 7.193], [-2.09, 4.031, 8.31], [-5.931, 7.851, 8.476], [-5.975, 12.188, 8.545], [-10.125, 12.112, 8.602], [2.13, 4.099, 8.586], [-1.906, 7.961, 8.618], [-0.073, 3.52, 9.484], [-8.134, 11.783, 9.942], [-6.093, 9.888, 9.962], [-3.925, 7.518, 9.957], [-0.033, 0.883, 10.112], [-7.878, 8.193, 10.037], [-2.905, 3.658, 10.579], [-1.359, 7.56, 11.15], [1.123, 5.106, 11.148], [-6.028, 12.302, 11.312], [-3.607, 9.942, 11.32], [-8.413, 14.601, 11.25], [-0.695, 2.887, 11.802], [-3.484, 5.733, 11.844], [-8.061, 10.282, 11.941], [-5.533, 7.874, 11.966], [-10.364, 12.602, 11.977], [-1.0, 5.43, 12.212], [-5.62, 10.271, 12.564], [1.67, 3.074, 12.507], [-8.015, 12.699, 12.643], [-3.161, 8.01, 12.706], [-0.571, 8.226, 13.372], [1.88, 5.756, 13.376], [-7.729, 15.37, 13.461], [-5.321, 12.982, 13.512], [-2.879, 10.596, 13.527], [-2.081, 4.281, 14.08], [-9.248, 11.381, 14.289], [-6.85, 9.019, 14.294], [0.357, 1.799, 14.197], [-4.489, 6.668, 14.313], [-7.258, 13.413, 14.921], [2.334, 3.834, 14.836], [-0.066, 6.27, 14.774], [-2.442, 8.634, 14.984], [-4.856, 11.037, 14.927], [-7.33, 10.934, 15.724], [-9.776, 13.361, 15.619], [-0.168, 3.774, 15.53], [-2.509, 6.15, 15.644], [-4.945, 8.554, 15.771], [-9.989, 10.703, 16.56], [-0.373, 1.105, 16.464], [-2.799, 3.541, 16.431], [-5.188, 5.943, 16.584], [-7.548, 8.3, 16.601], [-6.017, 12.233, 17.286], [-8.478, 14.683, 17.187], [1.136, 5.075, 17.146], [-1.226, 7.457, 17.284], [-3.636, 9.857, 17.352], [-8.05, 10.243, 18.03], [-10.484, 12.681, 17.927], [-0.854, 3.06, 17.887], [-3.253, 5.469, 17.968], [-5.617, 7.821, 18.102], [-8.006, 12.741, 18.644], [1.616, 3.133, 18.602], [-0.745, 5.519, 18.662], [-3.143, 7.914, 18.828], [-5.581, 10.323, 18.782], [-5.351, 12.949, 19.601], [-7.792, 15.394, 19.483], [1.869, 5.762, 19.454], [-0.545, 8.194, 19.618], [-2.902, 10.542, 19.718], [-9.32, 11.458, 20.289], [0.336, 1.81, 20.254], [-2.084, 4.273, 20.263], [-4.396, 6.611, 20.495], [-6.864, 9.018, 20.402]]}}, {"contact_face": "(001)", "contact_strains_percent": [5.0, -4.4], "area_angstrom2": 96.7, "formula": "Al47As42Pd51Si40", "electron_barrier_eV": 1.03, "hole_barrier_eV": 0.96, "interface_energy_J_per_m2": 0.79, "rough_electron_barriers_at_the_semiconductors_upper_and_lower_faces_from_the_field_in_its_middle_eV": [0.93, 1.13], "k_mesh": [4, 4, 1], "largest_force_eV_per_angstrom": 0.029, "relaxation_settled": true, "thickest_mixed_layer_angstrom": 0.4, "contact_atoms": 91, "contact_atoms_over_3.6_angstrom_from_the_semiconductors": 60, "structure_from_the_learned_potential": {"lattice_angstrom": [[4.014, 8.028, 0.0], [-8.028, 8.028, 0.0], [-3.311, 0.474, 34.99]], "species": ["Pd", "Pd", "Pd", "Pd", "Pd", "Si", "Si", "Si", "Si", "Si", "Si", "Si", "Si", "Si", "Si", "Pd", "Pd", "Pd", "Pd", "Pd", "Pd", "Pd", "Pd", "Pd", "Pd", "Al", "Al", "Al", "Al", "Pd", "Al", "Al", "Al", "As", "As", "As", "As", "As", "As", "Al", "Al", "Al", "Al", "Al", "Al", "As", "As", "As", "As", "As", "As", "Al", "Al", "Al", "Al", "Al", "Al", "As", "As", "As", "As", "As", "As", "Al", "Al", "Al", "Al", "Al", "Al", "As", "As", "As", "As", "As", "As", "Al", "Al", "Al", "Al", "Al", "Al", "As", "As", "As", "As", "As", "As", "Al", "Al", "Al", "Al", "Al", "Al", "As", "As", "As", "As", "As", "As", "Al", "Al", "Al", "Al", "Al", "Al", "As", "As", "As", "As", "As", "As", "Al", "Al", "Al", "Al", "Pd", "Pd", "Pd", "Pd", "Pd", "Pd", "Pd", "Pd", "Pd", "Pd", "Si", "Si", "Si", "Si", "Si", "Si", "Si", "Si", "Si", "Si", "Pd", "Pd", "Pd", "Pd", "Pd", "Pd", "Pd", "Pd", "Pd", "Pd", "Si", "Si", "Si", "Si", "Si", "Si", "Si", "Si", "Si", "Si", "Pd", "Pd", "Pd", "Pd", "Pd", "Pd", "Pd", "Pd", "Pd", "Pd", "Si", "Si", "Si", "Si", "Si", "Si", "Si", "Si", "Si", "Si", "Pd", "Pd", "Pd", "Pd", "Pd"], "cartesian_positions_angstrom": [[-1.419, 8.718, -14.53], [-0.604, 5.62, -14.458], [-2.275, 12.123, -14.446], [0.131, 2.426, -14.44], [-7.078, 7.272, -14.414], [-3.614, 9.885, -13.798], [-2.818, 6.665, -13.676], [-2.01, 3.546, -13.566], [2.747, 8.34, -13.554], [-4.471, 13.097, -13.515], [0.322, 9.393, -12.884], [-6.139, 10.947, -12.858], [-5.272, 7.782, -12.8], [-4.529, 4.478, -12.758], [1.186, 6.079, -12.584], [-1.778, 10.335, -12.303], [-1.014, 7.139, -12.122], [-0.172, 4.07, -12.053], [-7.443, 8.91, -12.034], [-2.617, 13.775, -12.031], [-4.552, 9.71, -11.526], [-3.829, 6.397, -11.456], [-3.025, 3.179, -11.41], [1.659, 8.312, -11.346], [-5.215, 12.495, -11.253], [-4.469, 14.859, -10.704], [-2.464, 8.572, -10.631], [-2.977, 11.554, -10.565], [-1.05, 2.069, -10.158], [0.848, 6.0, -10.085], [-1.716, 5.929, -9.944], [-6.39, 10.069, -9.856], [-5.609, 6.128, -9.723], [2.139, 7.996, -8.732], [-2.08, 3.853, -8.67], [1.933, 4.174, -8.655], [-5.934, 8.131, -8.39], [-1.937, 7.924, -8.374], [-2.049, 12.114, -8.402], [-0.057, 4.027, -7.192], [0.138, 7.99, -7.157], [-4.118, 12.126, -7.104], [0.015, 11.943, -7.104], [-7.99, 8.034, -7.092], [-3.944, 8.035, -6.994], [-0.012, 2.037, -5.712], [0.009, 6.002, -5.708], [0.028, 9.971, -5.683], [-4.01, 5.961, -5.684], [-4.018, 10.093, -5.676], [-4.037, 14.083, -5.657], [-2.007, 14.048, -4.257], [-6.021, 10.034, -4.257], [2.007, 6.021, -4.257], [-2.007, 2.007, -4.257], [-2.007, 6.021, -4.257], [-2.007, 10.034, -4.257], [-6.021, 8.028, -2.838], [2.007, 4.014, -2.838], [2.007, 8.028, -2.838], [-2.007, 4.014, -2.838], [-2.007, 8.028, -2.838], [-2.007, 12.041, -2.838], [-4.014, 4.014, -1.419], [-4.014, 8.028, -1.419], [-4.014, 12.041, -1.419], [0.0, 0.0, -1.419], [0.0, 4.014, -1.419], [0.0, 8.028, -1.419], [-4.014, 6.021, 0.0], [-4.014, 10.034, 0.0], [-4.014, 14.048, 0.0], [0.0, 2.007, 0.0], [0.0, 6.021, 0.0], [0.0, 10.034, 0.0], [2.007, 10.034, 1.419], [-2.007, 6.021, 1.419], [-2.007, 10.034, 1.419], [-6.021, 6.021, 1.419], [-6.021, 10.034, 1.419], [2.007, 6.021, 1.419], [-2.007, 4.014, 2.838], [-2.007, 8.028, 2.838], [-2.007, 12.041, 2.838], [-6.021, 8.028, 2.838], [2.007, 4.014, 2.838], [2.007, 8.028, 2.838], [0.0, 0.0, 4.257], [0.0, 4.014, 4.257], [0.0, 8.028, 4.257], [-4.014, 4.014, 4.257], [-4.014, 8.028, 4.257], [-4.014, 12.041, 4.257], [0.004, 2.008, 5.69], [-0.068, 6.023, 5.688], [-0.089, 10.032, 5.692], [-4.018, 6.022, 5.687], [-3.928, 10.032, 5.686], [-3.942, 14.046, 5.673], [2.017, 6.006, 6.94], [-2.078, 2.119, 7.01], [-5.944, 9.944, 7.022], [-1.959, 14.04, 7.179], [-2.072, 6.042, 7.182], [-2.015, 10.031, 7.286], [1.872, 8.039, 8.338], [-5.845, 12.029, 8.354], [-6.026, 8.036, 8.56], [-2.066, 4.005, 8.57], [-1.709, 12.077, 8.714], [-2.364, 7.996, 8.749], [-0.16, 7.352, 9.611], [0.096, 3.789, 9.655], [-0.134, 0.318, 9.781], [-3.844, 12.814, 9.772], [-3.705, 4.395, 10.535], [-4.419, 7.769, 10.566], [2.086, 6.177, 10.698], [1.38, 9.278, 10.724], [-5.289, 10.871, 10.742], [-3.176, 14.732, 11.39], [-1.46, 8.596, 11.382], [-0.551, 5.495, 11.413], [-2.348, 11.689, 11.401], [0.105, 2.113, 11.494], [-4.964, 5.802, 11.974], [-0.156, 10.616, 12.028], [-5.829, 8.92, 12.059], [1.419, 4.246, 12.117], [0.643, 7.53, 12.179], [-2.563, 4.789, 12.681], [-3.381, 7.953, 12.763], [-4.154, 11.127, 12.861], [3.076, 6.354, 12.934], [2.285, 9.652, 12.942], [-7.564, 8.424, 13.729], [-1.953, 10.104, 13.712], [-0.382, 3.778, 13.729], [-1.188, 6.976, 13.729], [-2.73, 13.285, 13.734], [1.667, 7.739, 14.412], [0.843, 10.988, 14.362], [-3.945, 6.061, 14.314], [-4.769, 9.266, 14.366], [-5.57, 12.492, 14.381], [0.233, 5.623, 15.194], [-0.552, 8.82, 15.201], [-1.359, 11.965, 15.187], [-6.15, 7.113, 15.173], [1.024, 2.345, 15.145], [3.496, 8.218, 16.012], [-1.345, 3.444, 15.993], [-2.15, 6.621, 15.977], [-2.957, 9.802, 15.991], [-3.757, 12.998, 15.983], [2.064, 6.097, 16.761], [1.268, 9.319, 16.768], [-3.55, 4.491, 16.756], [-4.34, 7.631, 16.739], [-5.183, 10.88, 16.752], [-0.74, 5.325, 17.501], [-1.525, 8.482, 17.514], [-2.368, 11.682, 17.488], [-3.149, 14.86, 17.476], [0.048, 2.087, 17.481], [0.666, 7.432, 18.289], [-0.139, 10.648, 18.258], [-4.959, 5.783, 18.28], [-5.758, 8.981, 18.216], [1.47, 4.22, 18.251], [3.045, 6.395, 19.073], [2.254, 9.594, 19.077], [-2.568, 4.765, 19.057], [-3.321, 7.904, 19.037], [-4.203, 11.168, 19.087], [-7.578, 8.452, 19.802], [-0.36, 3.743, 19.847], [-1.118, 6.894, 19.962], [-1.944, 10.157, 19.88], [-2.771, 13.274, 19.869]]}, "structure_relaxed_in_r2scan": {"lattice_angstrom": [[4.014, 8.028, 0.0], [-8.028, 8.028, 0.0], [-3.296, 0.478, 35.001]], "species": ["Pd", "Pd", "Pd", "Pd", "Pd", "Si", "Si", "Si", "Si", "Si", "Si", "Si", "Si", "Si", "Si", "Pd", "Pd", "Pd", "Pd", "Pd", "Pd", "Pd", "Pd", "Pd", "Pd", "Al", "Al", "Al", "Al", "Pd", "Al", "Al", "Al", "As", "As", "As", "As", "As", "As", "Al", "Al", "Al", "Al", "Al", "Al", "As", "As", "As", "As", "As", "As", "Al", "Al", "Al", "Al", "Al", "Al", "As", "As", "As", "As", "As", "As", "Al", "Al", "Al", "Al", "Al", "Al", "As", "As", "As", "As", "As", "As", "Al", "Al", "Al", "Al", "Al", "Al", "As", "As", "As", "As", "As", "As", "Al", "Al", "Al", "Al", "Al", "Al", "As", "As", "As", "As", "As", "As", "Al", "Al", "Al", "Al", "Al", "Al", "As", "As", "As", "As", "As", "As", "Al", "Al", "Al", "Al", "Pd", "Pd", "Pd", "Pd", "Pd", "Pd", "Pd", "Pd", "Pd", "Pd", "Si", "Si", "Si", "Si", "Si", "Si", "Si", "Si", "Si", "Si", "Pd", "Pd", "Pd", "Pd", "Pd", "Pd", "Pd", "Pd", "Pd", "Pd", "Si", "Si", "Si", "Si", "Si", "Si", "Si", "Si", "Si", "Si", "Pd", "Pd", "Pd", "Pd", "Pd", "Pd", "Pd", "Pd", "Pd", "Pd", "Si", "Si", "Si", "Si", "Si", "Si", "Si", "Si", "Si", "Si", "Pd", "Pd", "Pd", "Pd", "Pd"], "cartesian_positions_angstrom": [[-1.468, 8.722, -14.579], [-0.647, 5.591, -14.476], [-2.277, 12.141, -14.461], [0.122, 2.402, -14.475], [-7.106, 7.31, -14.429], [-3.628, 9.899, -13.817], [-2.859, 6.676, -13.685], [-2.036, 3.501, -13.577], [2.751, 8.332, -13.524], [-4.494, 13.128, -13.495], [0.273, 9.282, -12.856], [-6.15, 10.991, -12.84], [-5.307, 7.823, -12.837], [-4.602, 4.48, -12.675], [1.075, 6.01, -12.534], [-1.785, 10.313, -12.31], [-1.079, 7.192, -12.138], [-0.236, 3.954, -12.072], [-7.457, 8.961, -11.998], [-2.628, 13.815, -12.023], [-4.553, 9.714, -11.561], [-3.874, 6.464, -11.476], [-3.072, 3.094, -11.475], [1.691, 8.232, -11.336], [-5.17, 12.545, -11.226], [-4.365, 14.908, -10.557], [-2.53, 8.602, -10.593], [-2.954, 11.554, -10.579], [-1.056, 2.11, -10.162], [0.696, 5.918, -10.144], [-1.874, 5.975, -9.915], [-6.304, 10.002, -9.824], [-5.549, 6.105, -9.697], [2.138, 8.062, -8.725], [-2.046, 3.883, -8.648], [1.94, 4.155, -8.673], [-5.963, 8.08, -8.343], [-1.933, 7.968, -8.362], [-2.03, 12.092, -8.405], [-0.039, 4.053, -7.191], [0.145, 8.003, -7.157], [-4.111, 12.12, -7.129], [0.034, 11.934, -7.113], [-8.023, 8.037, -7.074], [-3.942, 8.026, -6.982], [-0.008, 2.053, -5.703], [0.013, 6.02, -5.698], [0.027, 9.972, -5.672], [-4.006, 5.947, -5.675], [-4.016, 10.097, -5.673], [-4.04, 14.07, -5.652], [-2.007, 14.048, -4.257], [-6.021, 10.034, -4.257], [2.007, 6.021, -4.257], [-2.007, 2.007, -4.257], [-2.007, 6.021, -4.257], [-2.007, 10.034, -4.257], [-6.021, 8.028, -2.838], [2.007, 4.014, -2.838], [2.007, 8.028, -2.838], [-2.007, 4.014, -2.838], [-2.007, 8.028, -2.838], [-2.007, 12.041, -2.838], [-4.014, 4.014, -1.419], [-4.014, 8.028, -1.419], [-4.014, 12.041, -1.419], [0.0, 0.0, -1.419], [0.0, 4.014, -1.419], [0.0, 8.028, -1.419], [-4.014, 6.021, 0.0], [-4.014, 10.034, 0.0], [-4.014, 14.048, 0.0], [0.0, 2.007, 0.0], [0.0, 6.021, 0.0], [0.0, 10.034, 0.0], [2.007, 10.034, 1.419], [-2.007, 6.021, 1.419], [-2.007, 10.034, 1.419], [-6.021, 6.021, 1.419], [-6.021, 10.034, 1.419], [2.007, 6.021, 1.419], [-2.007, 4.014, 2.838], [-2.007, 8.028, 2.838], [-2.007, 12.041, 2.838], [-6.021, 8.028, 2.838], [2.007, 4.014, 2.838], [2.007, 8.028, 2.838], [0.0, 0.0, 4.257], [0.0, 4.014, 4.257], [0.0, 8.028, 4.257], [-4.014, 4.014, 4.257], [-4.014, 8.028, 4.257], [-4.014, 12.041, 4.257], [-0.003, 2.007, 5.682], [-0.066, 6.022, 5.686], [-0.093, 10.032, 5.697], [-4.017, 6.021, 5.685], [-3.92, 10.031, 5.679], [-3.937, 14.046, 5.667], [2.025, 5.996, 6.935], [-2.074, 2.099, 7.021], [-5.946, 9.955, 7.006], [-1.959, 14.048, 7.188], [-2.07, 6.023, 7.188], [-2.021, 10.028, 7.306], [1.874, 8.016, 8.342], [-5.84, 12.026, 8.34], [-6.042, 8.058, 8.536], [-2.038, 3.989, 8.56], [-1.738, 12.092, 8.711], [-2.351, 7.972, 8.73], [-0.151, 7.359, 9.602], [0.119, 3.726, 9.613], [-0.131, 0.321, 9.746], [-3.874, 12.828, 9.779], [-3.648, 4.418, 10.536], [-4.439, 7.734, 10.542], [2.081, 6.184, 10.704], [1.383, 9.281, 10.714], [-5.267, 10.876, 10.739], [-3.165, 14.751, 11.376], [-1.464, 8.644, 11.361], [-0.587, 5.478, 11.361], [-2.308, 11.658, 11.341], [0.108, 2.095, 11.457], [-4.952, 5.795, 11.973], [-0.151, 10.623, 12.012], [-5.847, 8.914, 12.03], [1.393, 4.23, 12.075], [0.578, 7.527, 12.162], [-2.562, 4.797, 12.694], [-3.389, 7.961, 12.72], [-4.111, 11.154, 12.827], [3.108, 6.378, 12.915], [2.32, 9.656, 12.918], [-7.559, 8.444, 13.744], [-1.951, 10.123, 13.721], [-0.391, 3.778, 13.717], [-1.236, 6.93, 13.709], [-2.718, 13.268, 13.735], [1.676, 7.756, 14.372], [0.846, 10.966, 14.337], [-3.958, 6.079, 14.31], [-4.758, 9.277, 14.338], [-5.561, 12.513, 14.334], [0.242, 5.628, 15.181], [-0.545, 8.792, 15.174], [-1.338, 11.964, 15.191], [-6.135, 7.124, 15.159], [1.046, 2.377, 15.134], [3.487, 8.231, 16.006], [-1.365, 3.439, 15.978], [-2.177, 6.609, 15.98], [-2.986, 9.784, 15.986], [-3.767, 12.986, 15.984], [2.068, 6.115, 16.75], [1.254, 9.302, 16.774], [-3.553, 4.47, 16.758], [-4.347, 7.64, 16.735], [-5.184, 10.903, 16.755], [-0.739, 5.324, 17.476], [-1.546, 8.48, 17.495], [-2.368, 11.651, 17.484], [-3.15, 14.86, 17.449], [0.053, 2.124, 17.458], [0.636, 7.424, 18.288], [-0.16, 10.629, 18.258], [-4.974, 5.765, 18.271], [-5.779, 8.982, 18.189], [1.463, 4.242, 18.25], [3.059, 6.427, 19.082], [2.284, 9.621, 19.071], [-2.547, 4.774, 19.075], [-3.315, 7.896, 19.052], [-4.187, 11.189, 19.107], [-7.58, 8.476, 19.763], [-0.336, 3.787, 19.848], [-1.106, 6.921, 19.982], [-1.949, 10.114, 19.905], [-2.758, 13.268, 19.882]]}}, {"contact_face": "(110)", "contact_strains_percent": [3.5, -3.3], "area_angstrom2": 80.6, "formula": "Al40As35Pd42Si34", "electron_barrier_eV": 0.96, "hole_barrier_eV": 1.03, "interface_energy_J_per_m2": 0.82, "rough_electron_barriers_at_the_semiconductors_upper_and_lower_faces_from_the_field_in_its_middle_eV": [1.06, 0.86], "depth_of_the_deepest_atom_whose_bonding_differs_from_the_bulks_angstrom": 4.2, "k_mesh": [4, 4, 1], "largest_force_eV_per_angstrom": 0.031, "relaxation_settled": true, "thickest_mixed_layer_angstrom": 1.3, "contact_atoms": 76, "contact_atoms_over_3.6_angstrom_from_the_semiconductors": 41, "structure_from_the_learned_potential": {"lattice_angstrom": [[4.014, 8.028, 0.0], [-8.028, 4.014, 0.0], [-3.648, 0.408, 34.86]], "species": ["Pd", "Pd", "Pd", "Pd", "Si", "Si", "Si", "Si", "Pd", "Pd", "Pd", "Pd", "Si", "Si", "Si", "Pd", "Pd", "Pd", "Al", "Pd", "Al", "Al", "Pd", "Al", "Al", "As", "As", "As", "As", "As", "Al", "Al", "Al", "Al", "Al", "As", "As", "As", "As", "As", "Al", "Al", "Al", "Al", "Al", "As", "As", "As", "As", "As", "Al", "Al", "Al", "Al", "Al", "As", "As", "As", "As", "As", "Al", "Al", "Al", "Al", "Al", "As", "As", "As", "As", "As", "Al", "Al", "Al", "Al", "Al", "As", "As", "As", "As", "As", "Al", "Al", "Al", "Al", "Al", "As", "As", "As", "As", "As", "Al", "Al", "Al", "Al", "Pd", "Si", "Pd", "Pd", "Pd", "Pd", "Si", "Al", "Si", "Pd", "Pd", "Pd", "Pd", "Si", "Si", "Si", "Si", "Pd", "Pd", "Pd", "Pd", "Si", "Si", "Si", "Si", "Pd", "Pd", "Pd", "Pd", "Si", "Si", "Si", "Si", "Pd", "Pd", "Pd", "Pd", "Si", "Si", "Si", "Si", "Pd", "Pd", "Pd", "Pd", "Si", "Si", "Si", "Si", "Pd", "Pd", "Pd", "Pd", "Si", "Si", "Si", "Si"], "cartesian_positions_angstrom": [[-3.792, 7.075, -13.88], [2.189, 9.058, -13.773], [0.199, 5.07, -13.768], [-5.836, 3.103, -13.791], [-3.846, 4.518, -13.342], [2.221, 6.591, -13.194], [-5.754, 8.066, -12.806], [0.143, 10.063, -12.643], [-5.854, 5.602, -12.474], [0.109, 7.575, -12.473], [-3.793, 9.513, -12.345], [-1.835, 3.459, -12.375], [-2.324, 7.7, -11.84], [-0.236, 1.599, -11.867], [-0.825, 5.531, -11.46], [-3.305, 5.619, -11.288], [2.663, 7.693, -11.101], [0.715, 3.617, -11.077], [-2.764, 11.515, -11.11], [-1.175, 9.545, -10.738], [-2.6, 2.05, -10.181], [-5.524, 6.101, -9.981], [-3.782, 7.882, -9.789], [1.106, 6.11, -9.964], [-1.889, 6.136, -9.266], [1.992, 8.121, -8.614], [1.87, 4.166, -8.636], [-6.01, 4.07, -8.677], [-2.052, 3.858, -8.444], [-1.725, 8.416, -8.408], [0.036, 0.006, -7.214], [-3.916, 8.107, -7.175], [0.145, 8.027, -6.972], [-0.031, 3.915, -7.052], [-4.074, 3.991, -7.11], [0.004, 10.053, -5.627], [-4.032, 6.065, -5.746], [-4.022, 10.075, -5.719], [0.012, 1.932, -5.67], [0.008, 5.978, -5.67], [2.007, 6.021, -4.257], [-2.007, 2.007, -4.257], [-2.007, 6.021, -4.257], [-2.007, 10.034, -4.257], [-6.021, 6.021, -4.257], [2.007, 8.028, -2.838], [-2.007, 4.014, -2.838], [-2.007, 8.028, -2.838], [-6.021, 4.014, -2.838], [2.007, 4.014, -2.838], [-4.014, 8.028, -1.419], [4.014, 8.028, -1.419], [0.0, 4.014, -1.419], [0.0, 8.028, -1.419], [-4.014, 4.014, -1.419], [-4.014, 10.034, 0.0], [0.0, 2.007, 0.0], [0.0, 6.021, 0.0], [-4.014, 2.007, 0.0], [-4.014, 6.021, 0.0], [-2.007, 6.021, 1.419], [-2.007, 10.034, 1.419], [-6.021, 6.021, 1.419], [2.007, 6.021, 1.419], [-2.007, 2.007, 1.419], [-2.007, 8.028, 2.838], [-6.021, 4.014, 2.838], [2.007, 4.014, 2.838], [2.007, 8.028, 2.838], [-2.007, 4.014, 2.838], [0.0, 4.014, 4.257], [0.0, 8.028, 4.257], [-4.014, 4.014, 4.257], [-4.014, 8.028, 4.257], [0.0, 0.0, 4.257], [0.018, 6.044, 5.669], [-4.027, 1.995, 5.692], [-4.018, 6.027, 5.682], [-4.025, 10.029, 5.705], [0.061, 1.997, 5.669], [-1.978, 1.909, 7.007], [-1.998, 6.146, 7.07], [-5.983, 6.016, 7.156], [-2.026, 9.99, 7.165], [2.003, 6.063, 7.128], [-1.854, 4.015, 8.308], [-6.052, 4.001, 8.566], [1.907, 4.047, 8.524], [-2.24, 8.017, 8.644], [2.01, 8.051, 8.582], [-3.663, 4.099, 9.798], [-0.157, 7.953, 9.901], [-0.074, 3.987, 10.032], [-0.107, 0.366, 10.271], [-1.945, 5.87, 10.591], [-5.609, 8.396, 10.865], [-5.794, 4.01, 11.145], [-3.273, 8.316, 11.052], [0.719, 6.022, 11.374], [-1.643, 2.23, 11.07], [-4.124, 2.034, 11.444], [-4.43, 6.186, 11.661], [1.609, 8.202, 12.097], [-6.97, 6.444, 12.07], [-4.761, 10.466, 12.231], [-0.902, 8.047, 12.601], [-3.148, 4.114, 12.528], [-1.139, 5.571, 12.846], [-7.012, 3.867, 13.098], [-3.033, 9.111, 13.313], [-1.029, 3.047, 13.269], [-5.064, 2.562, 13.884], [0.894, 4.56, 13.947], [-3.085, 6.639, 13.886], [-1.002, 0.63, 14.112], [0.515, 8.683, 14.42], [-5.622, 6.644, 14.202], [-4.038, 4.61, 14.809], [2.036, 6.523, 14.751], [-0.511, 6.619, 15.247], [-6.477, 4.591, 15.397], [-2.51, 2.677, 15.315], [-4.534, 8.613, 15.288], [-0.509, 4.148, 15.843], [-2.53, 10.102, 15.781], [-2.52, 7.572, 16.232], [-0.5, 1.598, 16.321], [-0.494, 9.051, 16.765], [-6.52, 7.086, 16.742], [-2.519, 5.111, 16.763], [-4.559, 11.122, 16.706], [0.971, 7.071, 17.223], [-5.001, 5.107, 17.265], [-3.468, 3.027, 17.712], [-5.482, 9.074, 17.713], [0.03, 5.013, 18.227], [-6.008, 3.029, 18.125], [-1.992, 1.032, 18.226], [-3.99, 7.098, 18.182], [0.028, 2.539, 18.692], [-1.986, 8.587, 18.714], [-1.996, 5.991, 19.166], [-8.01, 3.964, 19.132], [0.007, 7.482, 19.628], [-5.984, 5.451, 19.62], [-1.996, 3.498, 19.68], [-4.0, 9.529, 19.691], [1.519, 5.547, 20.169], [-4.523, 3.491, 20.121], [-2.995, 1.437, 20.586], [-4.966, 7.449, 20.546]]}, "structure_relaxed_in_r2scan": {"lattice_angstrom": [[4.014, 8.028, 0.0], [-8.028, 4.014, 0.0], [-3.624, 0.44, 34.853]], "species": ["Pd", "Pd", "Pd", "Pd", "Si", "Si", "Si", "Si", "Pd", "Pd", "Pd", "Pd", "Si", "Si", "Si", "Pd", "Pd", "Pd", "Al", "Pd", "Al", "Al", "Pd", "Al", "Al", "As", "As", "As", "As", "As", "Al", "Al", "Al", "Al", "Al", "As", "As", "As", "As", "As", "Al", "Al", "Al", "Al", "Al", "As", "As", "As", "As", "As", "Al", "Al", "Al", "Al", "Al", "As", "As", "As", "As", "As", "Al", "Al", "Al", "Al", "Al", "As", "As", "As", "As", "As", "Al", "Al", "Al", "Al", "Al", "As", "As", "As", "As", "As", "Al", "Al", "Al", "Al", "Al", "As", "As", "As", "As", "As", "Al", "Al", "Al", "Al", "Pd", "Si", "Pd", "Pd", "Pd", "Pd", "Si", "Al", "Si", "Pd", "Pd", "Pd", "Pd", "Si", "Si", "Si", "Si", "Pd", "Pd", "Pd", "Pd", "Si", "Si", "Si", "Si", "Pd", "Pd", "Pd", "Pd", "Si", "Si", "Si", "Si", "Pd", "Pd", "Pd", "Pd", "Si", "Si", "Si", "Si", "Pd", "Pd", "Pd", "Pd", "Si", "Si", "Si", "Si", "Pd", "Pd", "Pd", "Pd", "Si", "Si", "Si", "Si"], "cartesian_positions_angstrom": [[-3.758, 7.022, -13.857], [2.228, 9.021, -13.776], [0.192, 5.028, -13.774], [-5.797, 3.032, -13.704], [-3.828, 4.479, -13.319], [2.211, 6.54, -13.16], [-5.744, 8.015, -12.849], [0.197, 10.004, -12.624], [-5.867, 5.553, -12.442], [0.107, 7.54, -12.467], [-3.803, 9.47, -12.349], [-1.835, 3.387, -12.321], [-2.316, 7.677, -11.813], [-0.231, 1.567, -11.837], [-0.828, 5.488, -11.439], [-3.305, 5.598, -11.28], [2.667, 7.662, -11.062], [0.74, 3.614, -11.113], [-2.797, 11.484, -11.083], [-1.181, 9.555, -10.756], [-2.631, 2.076, -10.127], [-5.5, 6.104, -9.965], [-3.762, 7.885, -9.757], [1.031, 6.15, -9.884], [-1.925, 6.15, -9.237], [1.999, 8.15, -8.598], [1.856, 4.19, -8.639], [-6.021, 4.06, -8.679], [-2.068, 3.863, -8.403], [-1.746, 8.479, -8.396], [0.036, 0.014, -7.204], [-3.94, 8.119, -7.179], [0.117, 8.021, -6.995], [-0.03, 3.913, -7.057], [-4.089, 3.997, -7.092], [0.008, 10.051, -5.625], [-4.035, 6.07, -5.74], [-4.028, 10.079, -5.71], [0.011, 1.935, -5.661], [0.005, 5.967, -5.676], [2.007, 6.021, -4.257], [-2.007, 2.007, -4.257], [-2.007, 6.021, -4.257], [-2.007, 10.034, -4.257], [-6.021, 6.021, -4.257], [2.007, 8.028, -2.838], [-2.007, 4.014, -2.838], [-2.007, 8.028, -2.838], [-6.021, 4.014, -2.838], [2.007, 4.014, -2.838], [-4.014, 8.028, -1.419], [4.014, 8.028, -1.419], [0.0, 4.014, -1.419], [0.0, 8.028, -1.419], [-4.014, 4.014, -1.419], [-4.014, 10.034, 0.0], [0.0, 2.007, 0.0], [0.0, 6.021, 0.0], [-4.014, 2.007, 0.0], [-4.014, 6.021, 0.0], [-2.007, 6.021, 1.419], [-2.007, 10.034, 1.419], [-6.021, 6.021, 1.419], [2.007, 6.021, 1.419], [-2.007, 2.007, 1.419], [-2.007, 8.028, 2.838], [-6.021, 4.014, 2.838], [2.007, 4.014, 2.838], [2.007, 8.028, 2.838], [-2.007, 4.014, 2.838], [0.0, 4.014, 4.257], [0.0, 8.028, 4.257], [-4.014, 4.014, 4.257], [-4.014, 8.028, 4.257], [0.0, 0.0, 4.257], [0.017, 6.039, 5.674], [-4.076, 1.991, 5.69], [-4.037, 6.021, 5.67], [-4.017, 10.038, 5.692], [0.042, 1.993, 5.679], [-2.02, 1.859, 7.004], [-2.018, 6.104, 7.052], [-5.998, 6.031, 7.169], [-2.054, 10.008, 7.187], [2.011, 6.046, 7.134], [-1.919, 3.954, 8.258], [-6.068, 4.03, 8.587], [1.879, 4.044, 8.544], [-2.273, 8.0, 8.594], [2.02, 8.019, 8.605], [-3.72, 4.17, 9.778], [-0.199, 8.026, 9.84], [-0.156, 4.036, 9.994], [-0.07, 0.414, 10.276], [-2.013, 5.99, 10.575], [-5.684, 8.401, 10.902], [-5.722, 3.976, 11.14], [-3.337, 8.379, 11.033], [0.685, 6.093, 11.289], [-1.582, 2.236, 11.102], [-4.054, 2.05, 11.422], [-4.433, 6.204, 11.667], [1.605, 8.204, 12.093], [-6.934, 6.423, 12.084], [-4.837, 10.408, 12.333], [-0.892, 8.073, 12.6], [-3.115, 4.156, 12.469], [-1.138, 5.6, 12.776], [-7.05, 3.882, 13.032], [-3.024, 9.114, 13.286], [-0.983, 3.098, 13.256], [-5.078, 2.595, 13.828], [0.939, 4.607, 13.864], [-3.078, 6.648, 13.867], [-1.003, 0.651, 14.1], [0.51, 8.723, 14.426], [-5.614, 6.671, 14.203], [-4.018, 4.61, 14.779], [2.054, 6.546, 14.77], [-0.478, 6.629, 15.243], [-6.462, 4.591, 15.355], [-2.476, 2.696, 15.308], [-4.503, 8.637, 15.246], [-0.461, 4.177, 15.796], [-2.518, 10.139, 15.773], [-2.51, 7.558, 16.214], [-0.472, 1.594, 16.304], [-0.499, 9.076, 16.734], [-6.497, 7.08, 16.728], [-2.501, 5.107, 16.748], [-4.548, 11.108, 16.751], [0.978, 7.102, 17.226], [-4.973, 5.105, 17.232], [-3.425, 3.009, 17.703], [-5.449, 9.042, 17.714], [0.064, 5.035, 18.207], [-5.972, 3.036, 18.118], [-1.958, 1.039, 18.225], [-3.951, 7.082, 18.195], [0.049, 2.554, 18.683], [-1.951, 8.604, 18.71], [-1.967, 5.96, 19.16], [-7.994, 3.933, 19.153], [0.022, 7.467, 19.658], [-5.975, 5.453, 19.578], [-1.97, 3.474, 19.686], [-3.984, 9.509, 19.706], [1.539, 5.546, 20.162], [-4.519, 3.499, 20.115], [-2.937, 1.393, 20.589], [-4.93, 7.417, 20.542]]}}, {"contact_face": "(001)", "contact_strains_percent": [4.0, -3.5], "area_angstrom2": 96.7, "formula": "Al48As42Pd64Si50", "electron_barrier_eV": 0.97, "hole_barrier_eV": 1.02, "interface_energy_J_per_m2": 0.82, "depth_of_the_deepest_atom_whose_bonding_differs_from_the_bulks_angstrom": 4.3, "k_mesh": [4, 4, 1], "largest_force_eV_per_angstrom": 0.055, "relaxation_settled": true, "thickest_mixed_layer_angstrom": 1.2, "contact_atoms": 114, "contact_atoms_over_3.6_angstrom_from_the_semiconductors": 74, "structure_from_the_learned_potential": {"lattice_angstrom": [[4.014, 8.028, 0.0], [-8.028, 8.028, 0.0], [-5.215, -0.578, 38.327]], "species": ["Pd", "Pd", "Pd", "Pd", "Pd", "Si", "Si", "Si", "Si", "Si", "Si", "Si", "Si", "Si", "Pd", "Pd", "Si", "Pd", "Pd", "Pd", "Pd", "Pd", "Pd", "Pd", "Pd", "Al", "Al", "Pd", "Al", "Al", "Al", "Pd", "Al", "As", "As", "As", "As", "As", "As", "Al", "Al", "Al", "Al", "Al", "Al", "As", "As", "As", "As", "As", "As", "Al", "Al", "Al", "Al", "Al", "Al", "As", "As", "As", "As", "As", "As", "Al", "Al", "Al", "Al", "Al", "Al", "As", "As", "As", "As", "As", "As", "Al", "Al", "Al", "Al", "Al", "Al", "As", "As", "As", "As", "As", "As", "Al", "Al", "Al", "Al", "Al", "Al", "As", "As", "As", "As", "As", "As", "Al", "Al", "Al", "Al", "Al", "Al", "As", "As", "As", "As", "As", "As", "Pd", "Pd", "Al", "Al", "Al", "Al", "Al", "Al", "Pd", "Pd", "Pd", "Pd", "Pd", "Pd", "Pd", "Pd", "Pd", "Pd", "Si", "Si", "Si", "Si", "Si", "Si", "Si", "Si", "Si", "Si", "Pd", "Pd", "Pd", "Pd", "Pd", "Pd", "Pd", "Pd", "Pd", "Pd", "Si", "Si", "Si", "Si", "Si", "Si", "Si", "Si", "Si", "Si", "Pd", "Pd", "Pd", "Pd", "Pd", "Pd", "Pd", "Pd", "Pd", "Pd", "Si", "Si", "Si", "Si", "Si", "Si", "Si", "Si", "Si", "Si", "Pd", "Pd", "Pd", "Pd", "Pd", "Pd", "Pd", "Pd", "Pd", "Pd", "Si", "Si", "Si", "Si", "Si", "Si", "Si", "Si", "Si", "Si", "Pd", "Pd", "Pd", "Pd", "Pd"], "cartesian_positions_angstrom": [[-3.843, 12.319, -14.28], [0.85, 2.646, -14.236], [1.739, 9.097, -14.17], [-4.705, 5.912, -14.187], [-1.437, 7.492, -14.022], [-3.051, 14.683, -13.48], [1.917, 5.166, -13.378], [-0.632, 9.906, -13.341], [-3.87, 8.169, -13.366], [-1.558, 3.386, -13.337], [-6.459, 9.091, -12.625], [-4.022, 4.342, -12.54], [-3.031, 10.629, -12.326], [2.484, 7.445, -12.318], [-5.289, 11.285, -12.175], [0.228, 4.311, -11.981], [-0.783, 6.386, -11.919], [-2.388, 12.99, -11.958], [-0.723, 1.703, -11.828], [0.362, 8.459, -11.748], [-3.197, 6.542, -11.726], [-7.343, 7.446, -11.134], [-4.581, 8.838, -11.135], [-2.298, 3.991, -11.007], [-0.942, 10.804, -10.986], [-4.732, 13.371, -10.828], [-2.041, 8.616, -10.586], [1.044, 6.223, -10.158], [-6.71, 10.284, -10.23], [-5.239, 6.281, -10.115], [1.514, 9.833, -9.93], [-3.728, 11.307, -9.855], [-1.649, 5.957, -9.529], [-1.634, 12.186, -8.788], [1.898, 4.196, -8.755], [-6.072, 8.246, -8.709], [1.879, 7.925, -8.494], [-1.965, 3.818, -8.387], [-2.023, 7.976, -8.251], [-3.89, 12.062, -7.339], [3.974, 7.988, -7.192], [-4.136, 8.085, -7.079], [0.076, 3.982, -7.047], [-3.981, 4.017, -7.025], [0.021, 8.033, -6.96], [0.019, 1.944, -5.7], [0.004, 5.981, -5.636], [-0.003, 10.056, -5.618], [-4.044, 6.059, -5.675], [-4.022, 10.127, -5.738], [-3.994, 14.009, -5.772], [-2.007, 14.048, -4.257], [-6.021, 10.034, -4.257], [2.007, 6.021, -4.257], [-2.007, 2.007, -4.257], [-2.007, 6.021, -4.257], [-2.007, 10.034, -4.257], [-6.021, 8.028, -2.838], [2.007, 4.014, -2.838], [2.007, 8.028, -2.838], [-2.007, 4.014, -2.838], [-2.007, 8.028, -2.838], [-2.007, 12.041, -2.838], [-4.014, 4.014, -1.419], [-4.014, 8.028, -1.419], [-4.014, 12.041, -1.419], [0.0, 0.0, -1.419], [0.0, 4.014, -1.419], [0.0, 8.028, -1.419], [-4.014, 6.021, 0.0], [-4.014, 10.034, 0.0], [-4.014, 14.048, 0.0], [0.0, 2.007, 0.0], [0.0, 6.021, 0.0], [0.0, 10.034, 0.0], [2.007, 10.034, 1.419], [-2.007, 6.021, 1.419], [-2.007, 10.034, 1.419], [-6.021, 6.021, 1.419], [-6.021, 10.034, 1.419], [2.007, 6.021, 1.419], [-2.007, 4.014, 2.838], [-2.007, 8.028, 2.838], [-2.007, 12.041, 2.838], [-6.021, 8.028, 2.838], [2.007, 4.014, 2.838], [2.007, 8.028, 2.838], [0.0, 0.0, 4.257], [0.0, 4.014, 4.257], [0.0, 8.028, 4.257], [-4.014, 4.014, 4.257], [-4.014, 8.028, 4.257], [-4.014, 12.041, 4.257], [-0.002, 1.997, 5.72], [0.014, 6.023, 5.66], [-0.034, 10.043, 5.765], [-3.993, 6.019, 5.655], [-3.99, 10.045, 5.692], [-3.966, 14.034, 5.663], [2.047, 6.153, 7.003], [-1.999, 6.181, 7.062], [-5.987, 9.895, 7.089], [-1.955, 14.0, 7.092], [-1.998, 2.043, 7.172], [-2.068, 10.04, 7.242], [-1.666, 4.205, 8.486], [-6.272, 7.919, 8.504], [1.186, 8.008, 8.589], [-2.529, 8.006, 8.602], [-1.866, 12.109, 8.648], [-5.63, 11.423, 8.989], [2.077, 5.793, 9.361], [-1.856, 1.953, 9.761], [3.612, 7.735, 9.757], [-3.626, 3.735, 9.893], [0.256, 3.766, 10.118], [-3.753, 12.941, 10.284], [-4.679, 7.382, 10.318], [-1.35, 8.371, 10.678], [-1.378, 12.745, 11.242], [-2.592, 6.054, 11.261], [1.008, 7.771, 11.25], [-4.844, 10.881, 11.364], [0.269, 1.477, 11.442], [-0.234, 10.25, 11.931], [-6.867, 6.919, 11.954], [2.187, 5.416, 12.079], [-1.221, 3.751, 12.1], [-3.452, 8.608, 12.127], [-0.251, 5.978, 12.364], [-2.625, 10.905, 12.446], [-5.818, 9.125, 12.664], [3.014, 7.721, 12.657], [-3.49, 4.438, 12.735], [0.562, 8.571, 13.484], [-1.918, 13.388, 13.552], [-2.655, 6.954, 13.573], [-5.087, 11.762, 13.576], [-0.304, 2.197, 13.67], [0.566, 4.503, 14.286], [-1.768, 9.362, 14.282], [-5.1, 7.647, 14.362], [-2.718, 2.836, 14.356], [-4.258, 14.12, 14.363], [-3.055, 11.708, 14.974], [2.572, 8.501, 15.029], [-3.853, 5.29, 15.024], [-6.247, 10.1, 15.04], [-0.619, 6.907, 14.917], [-0.695, 10.968, 15.748], [-7.108, 7.746, 15.745], [-1.466, 4.535, 15.686], [-3.845, 9.353, 15.671], [1.728, 6.138, 15.708], [-1.424, 8.473, 16.604], [-3.841, 13.282, 16.657], [1.763, 10.091, 16.674], [-4.648, 6.875, 16.685], [0.973, 3.678, 16.636], [0.939, 7.731, 17.336], [-1.476, 12.555, 17.358], [0.137, 1.312, 17.36], [-2.251, 6.138, 17.32], [-4.662, 10.94, 17.338], [-0.277, 10.132, 18.083], [-6.691, 6.925, 18.099], [-1.059, 3.724, 18.065], [-3.456, 8.538, 18.062], [2.158, 5.325, 18.077], [-2.654, 10.898, 18.779], [2.974, 7.675, 18.783], [-3.443, 4.477, 18.759], [-5.844, 9.278, 18.767], [-0.234, 6.079, 18.754], [0.548, 8.544, 19.708], [-1.875, 13.35, 19.73], [-0.27, 2.126, 19.709], [-2.678, 6.943, 19.694], [-5.083, 11.746, 19.708], [-1.852, 9.299, 20.394], [-4.239, 14.115, 20.43], [-2.664, 2.87, 20.385], [-5.066, 7.68, 20.415], [0.571, 4.472, 20.37], [-3.07, 11.692, 21.149], [2.592, 8.506, 21.143], [-3.84, 5.287, 21.131], [-6.271, 10.075, 21.141], [-0.632, 6.89, 21.106], [-0.693, 10.996, 21.813], [-7.083, 7.726, 21.9], [-1.469, 4.538, 21.78], [-3.89, 9.333, 21.834], [1.748, 6.132, 21.796], [-1.482, 8.468, 22.727], [-3.798, 13.3, 22.823], [1.746, 10.101, 22.758], [-4.675, 6.85, 22.794], [0.978, 3.656, 22.724], [0.971, 7.749, 23.41], [-1.448, 12.558, 23.497], [0.123, 1.256, 23.571], [-2.243, 6.148, 23.42], [-4.698, 10.947, 23.453]]}, "structure_relaxed_in_r2scan": {"lattice_angstrom": [[4.014, 8.028, 0.0], [-8.028, 8.028, 0.0], [-5.235, -0.547, 38.315]], "species": ["Pd", "Pd", "Pd", "Pd", "Pd", "Si", "Si", "Si", "Si", "Si", "Si", "Si", "Si", "Si", "Pd", "Pd", "Si", "Pd", "Pd", "Pd", "Pd", "Pd", "Pd", "Pd", "Pd", "Al", "Al", "Pd", "Al", "Al", "Al", "Pd", "Al", "As", "As", "As", "As", "As", "As", "Al", "Al", "Al", "Al", "Al", "Al", "As", "As", "As", "As", "As", "As", "Al", "Al", "Al", "Al", "Al", "Al", "As", "As", "As", "As", "As", "As", "Al", "Al", "Al", "Al", "Al", "Al", "As", "As", "As", "As", "As", "As", "Al", "Al", "Al", "Al", "Al", "Al", "As", "As", "As", "As", "As", "As", "Al", "Al", "Al", "Al", "Al", "Al", "As", "As", "As", "As", "As", "As", "Al", "Al", "Al", "Al", "Al", "Al", "As", "As", "As", "As", "As", "As", "Pd", "Pd", "Al", "Al", "Al", "Al", "Al", "Al", "Pd", "Pd", "Pd", "Pd", "Pd", "Pd", "Pd", "Pd", "Pd", "Pd", "Si", "Si", "Si", "Si", "Si", "Si", "Si", "Si", "Si", "Si", "Pd", "Pd", "Pd", "Pd", "Pd", "Pd", "Pd", "Pd", "Pd", "Pd", "Si", "Si", "Si", "Si", "Si", "Si", "Si", "Si", "Si", "Si", "Pd", "Pd", "Pd", "Pd", "Pd", "Pd", "Pd", "Pd", "Pd", "Pd", "Si", "Si", "Si", "Si", "Si", "Si", "Si", "Si", "Si", "Si", "Pd", "Pd", "Pd", "Pd", "Pd", "Pd", "Pd", "Pd", "Pd", "Pd", "Si", "Si", "Si", "Si", "Si", "Si", "Si", "Si", "Si", "Si", "Pd", "Pd", "Pd", "Pd", "Pd"], "cartesian_positions_angstrom": [[-3.791, 12.316, -14.3], [0.883, 2.636, -14.247], [1.72, 9.085, -14.155], [-4.67, 5.91, -14.208], [-1.404, 7.479, -14.028], [-3.002, 14.687, -13.492], [1.968, 5.147, -13.368], [-0.616, 9.903, -13.318], [-3.838, 8.141, -13.356], [-1.51, 3.364, -13.339], [-6.489, 9.105, -12.577], [-4.0, 4.349, -12.526], [-2.979, 10.662, -12.319], [2.474, 7.44, -12.31], [-5.258, 11.26, -12.189], [0.272, 4.306, -12.004], [-0.802, 6.356, -11.9], [-2.34, 13.011, -11.976], [-0.737, 1.702, -11.776], [0.346, 8.419, -11.73], [-3.212, 6.532, -11.678], [-7.38, 7.42, -11.134], [-4.54, 8.852, -11.147], [-2.244, 3.989, -11.019], [-0.898, 10.789, -10.98], [-4.739, 13.329, -10.831], [-2.033, 8.627, -10.552], [1.051, 6.195, -10.142], [-6.701, 10.302, -10.198], [-5.286, 6.282, -10.085], [1.455, 9.851, -9.896], [-3.617, 11.306, -9.931], [-1.7, 5.948, -9.509], [-1.664, 12.234, -8.72], [1.878, 4.174, -8.689], [-6.088, 8.256, -8.698], [1.87, 7.933, -8.498], [-1.976, 3.806, -8.362], [-2.027, 7.966, -8.224], [-3.907, 12.072, -7.347], [3.958, 7.999, -7.187], [-4.152, 8.071, -7.082], [0.052, 4.0, -7.039], [-3.99, 4.015, -7.012], [0.024, 8.028, -6.957], [0.013, 1.954, -5.691], [0.0, 5.991, -5.618], [-0.0, 10.052, -5.609], [-4.041, 6.057, -5.659], [-4.02, 10.122, -5.744], [-3.999, 14.015, -5.764], [-2.007, 14.048, -4.257], [-6.021, 10.034, -4.257], [2.007, 6.021, -4.257], [-2.007, 2.007, -4.257], [-2.007, 6.021, -4.257], [-2.007, 10.034, -4.257], [-6.021, 8.028, -2.838], [2.007, 4.014, -2.838], [2.007, 8.028, -2.838], [-2.007, 4.014, -2.838], [-2.007, 8.028, -2.838], [-2.007, 12.041, -2.838], [-4.014, 4.014, -1.419], [-4.014, 8.028, -1.419], [-4.014, 12.041, -1.419], [0.0, 0.0, -1.419], [0.0, 4.014, -1.419], [0.0, 8.028, -1.419], [-4.014, 6.021, 0.0], [-4.014, 10.034, 0.0], [-4.014, 14.048, 0.0], [0.0, 2.007, 0.0], [0.0, 6.021, 0.0], [0.0, 10.034, 0.0], [2.007, 10.034, 1.419], [-2.007, 6.021, 1.419], [-2.007, 10.034, 1.419], [-6.021, 6.021, 1.419], [-6.021, 10.034, 1.419], [2.007, 6.021, 1.419], [-2.007, 4.014, 2.838], [-2.007, 8.028, 2.838], [-2.007, 12.041, 2.838], [-6.021, 8.028, 2.838], [2.007, 4.014, 2.838], [2.007, 8.028, 2.838], [0.0, 0.0, 4.257], [0.0, 4.014, 4.257], [0.0, 8.028, 4.257], [-4.014, 4.014, 4.257], [-4.014, 8.028, 4.257], [-4.014, 12.041, 4.257], [0.003, 1.987, 5.693], [0.032, 6.009, 5.655], [-0.085, 10.026, 5.73], [-4.007, 6.024, 5.645], [-4.008, 10.041, 5.704], [-3.987, 14.03, 5.675], [2.038, 6.108, 7.066], [-1.995, 6.182, 7.028], [-6.013, 9.87, 7.107], [-1.97, 13.994, 7.1], [-2.031, 1.93, 7.077], [-2.09, 9.997, 7.272], [-1.838, 4.076, 8.268], [-6.294, 7.896, 8.531], [1.113, 7.983, 8.472], [-2.531, 7.946, 8.615], [-1.896, 12.094, 8.645], [-5.743, 11.367, 9.064], [1.903, 5.758, 9.462], [-1.883, 1.854, 9.728], [3.574, 7.669, 9.816], [-3.573, 3.765, 9.959], [0.008, 3.762, 9.871], [-3.79, 12.95, 10.211], [-4.68, 7.364, 10.35], [-1.288, 8.34, 10.674], [-1.406, 12.721, 11.219], [-2.526, 6.093, 11.239], [1.074, 7.802, 11.271], [-4.814, 10.906, 11.386], [0.349, 1.538, 11.366], [-0.234, 10.239, 11.967], [-6.879, 6.908, 11.946], [2.501, 5.546, 12.121], [-1.261, 3.71, 12.008], [-3.375, 8.617, 12.129], [0.073, 5.67, 11.805], [-2.605, 10.913, 12.496], [-5.737, 9.02, 12.531], [3.088, 7.866, 12.682], [-3.474, 4.465, 12.676], [0.562, 8.564, 13.514], [-1.919, 13.403, 13.535], [-2.59, 6.95, 13.567], [-5.053, 11.814, 13.597], [-0.269, 2.255, 13.612], [0.603, 4.599, 14.194], [-1.783, 9.375, 14.338], [-5.069, 7.706, 14.379], [-2.671, 2.904, 14.356], [-4.191, 14.194, 14.449], [-3.041, 11.739, 14.998], [2.594, 8.564, 15.038], [-3.872, 5.32, 14.994], [-6.255, 10.164, 15.003], [-0.615, 6.963, 15.01], [-0.662, 10.996, 15.74], [-7.054, 7.818, 15.769], [-1.42, 4.628, 15.629], [-3.856, 9.388, 15.672], [1.719, 6.208, 15.664], [-1.418, 8.5, 16.656], [-3.833, 13.309, 16.691], [1.768, 10.13, 16.675], [-4.653, 6.887, 16.69], [0.967, 3.723, 16.585], [0.962, 7.769, 17.366], [-1.476, 12.578, 17.358], [0.151, 1.361, 17.374], [-2.283, 6.152, 17.327], [-4.674, 10.97, 17.33], [-0.268, 10.167, 18.093], [-6.684, 6.962, 18.12], [-1.049, 3.761, 18.042], [-3.47, 8.564, 18.075], [2.148, 5.349, 18.059], [-2.652, 10.909, 18.756], [2.994, 7.7, 18.771], [-3.437, 4.493, 18.739], [-5.837, 9.305, 18.764], [-0.239, 6.101, 18.731], [0.562, 8.593, 19.72], [-1.866, 13.386, 19.728], [-0.255, 2.187, 19.714], [-2.662, 6.977, 19.698], [-5.075, 11.788, 19.695], [-1.852, 9.326, 20.389], [-4.236, 14.148, 20.425], [-2.647, 2.902, 20.367], [-5.062, 7.704, 20.427], [0.583, 4.513, 20.359], [-3.05, 11.728, 21.127], [2.616, 8.545, 21.135], [-3.823, 5.315, 21.11], [-6.243, 10.108, 21.129], [-0.609, 6.938, 21.098], [-0.683, 11.025, 21.796], [-7.081, 7.758, 21.891], [-1.461, 4.583, 21.765], [-3.878, 9.367, 21.825], [1.754, 6.176, 21.774], [-1.484, 8.48, 22.741], [-3.767, 13.308, 22.826], [1.757, 10.145, 22.744], [-4.663, 6.844, 22.797], [1.003, 3.665, 22.718], [1.015, 7.79, 23.41], [-1.428, 12.577, 23.486], [0.109, 1.252, 23.583], [-2.245, 6.177, 23.423], [-4.677, 10.975, 23.454]]}}], "notes_on_the_results": {"notes": ["the search could add or remove atoms at the chemical potentials given, as if from a reservoir, and the interface energy includes what that gained; had the two crystals been their only source, with pure elements left over, the same cells would give 1.63 J/m², or less if those elements reacted in turn"]}, "run_times": ["structure search with the learned potential PET-MAD, 5 runs (151 to 204 atoms): 542 to 1,466 s each on 16 vCPUs (AMD EPYC, Intel Xeon).", "r²SCAN relaxation in our DFT code, 4 runs (151 to 204 atoms): 257 to 485 s each on 16 vCPUs (AMD EPYC, Intel Xeon).", "r²SCAN single point in our DFT code (183 atoms): 1,384 s on 16 vCPUs (AMD EPYC).", "r²SCAN single point in our DFT code, 2 runs (180 to 204 atoms): 189 to 576 s each on 60 vCPUs (Intel Xeon).", "r²SCAN single point in our DFT code (151 atoms): 327 s on 16 vCPUs (AMD EPYC)."]}